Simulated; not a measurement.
{"material": "amorphous Si₂N₂O", "defect": "interstitial H", "method": "These results are calculated by density functional theory, in the hybrid HSE06 unless a key names another functional. The film is modelled by 6 periodic cells, with no surface, which were chosen from 32 for a low energy, a wide gap and few dangling bonds. First the learned potential PET-MAD-S 1.6 quenched 1 from the melt at about 60 K/ps, with springs to keep hot anions from pairing; learned NEP potentials quenched 5 from the melt at about 4 K/ps and a chosen density, with springs against gas molecules, and the learned PET-MAD-S 1.6 annealed those. r²SCAN then aged each by keeping whichever of over 100 local disturbances lowered it, and r²SCAN+rVV10 relaxed it to zero stress. Plain r²SCAN then relaxed its atoms once more. Each site is a random hollow of a cell. The film only relaxes about the defect, and isn't melted or annealed with it, so an impurity that was there during growth may be bonded otherwise. The search can move the defect by a bond or more, and to another place at each charge. Our plane-wave PAW DFT code relaxed each charge at fixed volume and spin, first in r²SCAN (500 eV) from distorted starts and from the neighbouring charges' structures, and then in HSE06 (450 eV) from the best of those, at the k-point (¼, ¼, ¼), with Γ too for the band edges. Spin–orbit coupling and zero-point motion are left out. Charged cells have Kumagai and Oba's correction, and vertical levels that of Gake et al., both in our own code, with the film's dielectric constants from perturbation theory in r²SCAN, at Γ in one to three of its cells.", "known_error": "In our tests, mostly on vacancies, H and main-group guests in oxides and nitrides, a site's thermodynamic level in HSE06 moved by 0.05 eV in VASP at the same structures (root mean square), by 0.2 in a cell four times as large, and by 0.2 with 60% more starts, which moved a mean of six sites by 0.1. Most hardly moved, and a few by 1 eV or more. Those starts moved HSE06's vertical levels by 0.4 eV, and formation energies in both HSE06 and r²SCAN by 0.2, apart from two sites in Si₃N₄. Where we compared them, HSE06's gaps of such cells lay from about 1.5 eV under measured ones (SiO₂ and AlN) to about 1 over (Nb₂O₅), so whether a level near an edge is in a real film's gap isn't settled.", "check_against_measurements": "We found no measured level of an identified defect in an amorphous nitride. In HSE06, eleven vertical levels in amorphous oxides were 0.9 eV from measured absorption, photoemission and detrapping energies (root mean square), which misses our bar of 0.6, though an absorption also has the attraction that these leave out. The error in a change was 1.2 eV, against 2.1 for predicting none. HSE06's thermodynamic levels in two silicate glasses failed against redox potentials in melts: under 80% of pairs were in order, and changes were worse than predicting none. A melt compensates each charge and these cells don't, and the errors follow the defect's charge, by about 1 eV for each unit.", "definitions": "A level is the Fermi level at which two relaxed charges are equal in energy, whatever barrier lies between them. A vertical level keeps the atoms of its first charge, and has no attraction between electron and hole. Each method's edges are its own highest filled and lowest empty levels of the same cell with nothing added. They can be tail states, and they and the film's own traps can lie on the miscoordinated atoms that a fast quench leaves. U is the level at which a charge gains an electron less that at which it loses one. It is given only at sites where every carrier is on or beside the defect, so its mean needn't be the difference of the mean levels. A carrier counts as spread if under about half of it lies in a sphere of 15 atoms' volume. So small a cell can't hold a shallow, hydrogen-like state. A state with no unpaired electron is spin-restricted. Each method has its own state of each charge, which is the lowest that it found, except that one with a spread carrier has to be 0.7 eV lower to count, and one with a carrier trapped elsewhere 0.5 eV. Charges that weren't tried can be lower, as the film itself can trap further carriers. A bond is any contact within 0.45 Å of the covalent radii's sum that no third atom bridges at over 80°. Formation energies have the Fermi level at the method's own valence edge, and exchange atoms with H₂ molecules. They leave out what the glass itself gained, where undoing the defect shows a gain. An atom's spin or share is that in its Voronoi cell.", "charges_tried": ["+1", "0", "−1"], "site": "9 of 12", "place_angstrom": [3.87, 5.65, 5.48], "the_host_cells_atoms_by_number_of_bonds_in_r2scan": {"N": {"2": 1, "3": 42, "4": 1}, "O": {"2": 22}, "Si": {"4": 44}}, "structure_before_relaxing_made_from_the_r2scan_host": {"lattice_angstrom": [[10.882, 0.043, 0.028], [0.043, 10.531, -0.112], [0.028, -0.112, 10.928]], "positions_angstrom": {"N1": [3.54, 1.75, 7.59], "N2": [4.37, 1.35, 4.31], "N3": [6.91, 5.54, 5.62], "N4": [8.77, 7.48, 9.7], "N5": [7.25, 0.51, 3.97], "N6": [9.35, 7.92, 1.51], "N7": [2.83, 6.59, 3.69], "N8": [6.58, 8.0, 3.61], "N9": [4.87, 3.47, 5.88], "N10": [1.33, 0.74, 10.61], "N11": [2.66, 8.43, 6.0], "N12": [3.5, 10.51, 1.54], "N13": [9.22, 5.3, 0.28], "N14": [0.47, 10.29, 5.78], "N15": [8.69, 10.05, 10.65], "N16": [6.85, 6.48, 1.31], "N17": [10.92, 7.11, 3.71], "N18": [3.89, 5.09, 1.37], "N19": [2.04, 6.16, 10.32], "N20": [1.95, 9.88, 8.11], "N21": [6.34, 1.31, 6.62], "N22": [5.47, 5.63, 9.98], "N23": [1.88, 7.98, 1.6], "N24": [10.77, 5.55, 8.6], "N25": [2.93, 4.0, 3.85], "N26": [4.69, 7.68, 1.34], "N27": [8.09, 1.67, 8.77], "N28": [4.8, 7.43, 5.56], "N29": [6.72, 2.89, 4.08], "N30": [7.58, 9.65, 8.17], "N31": [2.05, 2.85, 5.73], "N32": [10.25, -0.04, 8.55], "N33": [5.35, 5.42, 3.75], "N34": [8.02, 5.11, 8.52], "N35": [9.54, 5.86, 6.01], "N36": [0.86, 2.49, 1.92], "N37": [0.3, 8.65, 10.29], "N38": [3.69, 9.12, 3.49], "N39": [1.55, 3.73, 10.6], "N40": [7.3, 3.44, 10.73], "N41": [10.88, 4.27, 4.09], "N42": [4.73, 9.72, 7.41], "N43": [5.84, 3.13, 8.7], "N44": [8.96, 3.05, 2.29], "O45": [6.29, 0.71, 10.39], "O46": [0.34, 7.77, 7.07], "O47": [1.95, 0.72, 3.89], "O48": [6.03, 8.27, 9.91], "O49": [2.86, 8.91, 10.51], "O50": [10.34, 1.63, 4.09], "O51": [3.95, 7.26, 8.25], "O52": [1.28, 5.48, 6.0], "O53": [9.19, 1.22, 6.46], "O54": [0.64, 2.01, 7.7], "O55": [7.22, 1.41, 1.57], "O56": [8.78, 5.78, 3.1], "O57": [8.95, 8.87, 4.18], "O58": [8.04, 3.49, 6.53], "O59": [10.03, 2.57, 10.71], "O60": [1.28, 5.42, 1.89], "O61": [6.84, 9.31, 5.75], "O62": [6.55, 7.17, 7.9], "O63": [6.74, 9.43, 1.44], "O64": [3.84, 0.51, 9.84], "O65": [0.08, 9.72, 2.98], "O66": [2.2, 4.15, 8.12], "Si67": [9.97, 5.73, 4.25], "Si68": [1.35, 4.88, 9.32], "Si69": [1.69, 7.78, 10.83], "Si70": [1.44, 6.79, 2.74], "Si71": [4.1, 8.18, 6.9], "Si72": [7.39, 8.16, 8.93], "Si73": [6.05, 1.45, 4.75], "Si74": [6.26, 7.97, 1.94], "Si75": [8.14, 5.13, 6.73], "Si76": [8.88, 3.58, 0.58], "Si77": [2.27, 5.05, 0.65], "Si78": [10.57, 2.9, 3.01], "Si79": [2.83, 0.15, 0.1], "Si80": [5.19, 6.1, 0.76], "Si81": [2.08, 2.7, 7.38], "Si82": [3.43, 8.73, 1.81], "Si83": [6.05, 4.27, 4.82], "Si84": [6.04, 6.73, 4.68], "Si85": [7.97, 2.02, 7.12], "Si86": [0.76, 10.09, 9.39], "Si87": [3.78, 5.25, 3.12], "Si88": [1.28, 9.05, 6.69], "Si89": [0.08, 6.16, 6.92], "Si90": [3.43, 7.88, 4.6], "Si91": [3.47, 0.17, 8.29], "Si92": [5.33, 7.04, 9.05], "Si93": [7.73, 2.02, 2.98], "Si94": [10.62, 0.82, 7.11], "Si95": [6.78, 2.12, 9.77], "Si96": [1.5, 4.24, 4.89], "Si97": [6.36, 10.09, 7.05], "Si98": [6.67, 4.49, 9.46], "Si99": [7.17, 0.12, 0.64], "Si100": [3.39, 0.25, 3.37], "Si101": [0.43, 0.3, 4.22], "Si102": [3.54, 2.79, 4.89], "Si103": [10.03, 8.44, 3.06], "Si104": [8.55, 6.32, 1.54], "Si105": [0.7, 2.42, 0.31], "Si106": [5.05, 2.54, 7.3], "Si107": [9.27, 5.8, 9.52], "Si108": [8.68, 0.1, 9.11], "Si109": [9.56, 8.53, 10.86], "Si110": [7.42, 9.37, 4.25], "H111": [3.87, 5.65, 5.48]}}, "gap_in_hse06_ev": 4.23, "gap_in_r2scan_ev": 3.28, "levels": [{"charges": "+1/0", "above_valence_edge_in_hse06_ev": 2.17, "below_conduction_edge_in_hse06_ev": 2.06, "above_valence_edge_in_r2scan_ev": 1.41, "notes_on_hse06": ["Here a carrier lies mainly on the film's atoms beyond the defect's first neighbours at charge 0, in a trap that the film has anyway or that the defect made."]}, {"charges": "0/−1", "above_valence_edge_in_hse06_ev": 0.63, "below_conduction_edge_in_hse06_ev": 3.6, "above_valence_edge_in_r2scan_ev": 0.04, "notes_on_hse06": ["Here a carrier lies mainly on the film's atoms beyond the defect's first neighbours at charge 0, in a trap that the film has anyway or that the defect made."]}, {"charges": "+1/−1", "above_valence_edge_in_hse06_ev": 1.4, "below_conduction_edge_in_hse06_ev": 2.83, "above_valence_edge_in_r2scan_ev": 0.72}], "states_in_hse06": [{"charge": "+1", "unpaired_electrons": 0, "carriers": "on or beside the defect", "lowest_of_the_charges_tried_at_fermi_levels": "below 1.40 eV", "formation_energy_in_hse06_ev": -0.77, "formation_energy_in_r2scan_ev": -0.09, "correction_included_in_hse06_ev": 0.29, "bonds_of_the_added_H": "N at 1.03 Å", "unpaired_electrons_tried_in_either_method": [0], "starts": {"HSE06": 1, "r²SCAN": 19}, "largest_force_ev_per_angstrom": 0.021, "relaxed_positions_of_atoms_that_moved_over_0.15_angstrom": {"N28": [4.73, 7.27, 5.61], "H111": [4.38, 6.36, 5.93]}}, {"charge": "0", "unpaired_electrons": 1, "carriers": "some trapped elsewhere in the film", "formation_energy_in_hse06_ev": 1.4, "formation_energy_in_r2scan_ev": 1.32, "bonds_of_the_added_H": "Si at 1.46 Å", "atoms_with_most_spin": [{"atom": "N36", "spin": 0.84, "from_the_added_atom_angstrom": 7.4, "bonds": "Si at 1.72, Si at 1.72 Å"}], "unpaired_electrons_tried_in_either_method": [1], "starts": {"HSE06": 2, "r²SCAN": 24}, "largest_force_ev_per_angstrom": 0.032, "relaxed_positions_of_atoms_that_moved_over_0.15_angstrom": {"O48": [6.46, 8.84, 10.43], "O51": [3.8, 7.27, 8.24], "O55": [7.19, 1.25, 1.45], "O62": [6.35, 7.38, 8.19], "O63": [6.95, 9.43, 1.76], "Si72": [7.28, 8.28, 9.17], "Si92": [5.12, 6.37, 8.52], "Si93": [7.6, 1.91, 2.84], "Si99": [7.03, -0.18, 0.49], "H111": [5.16, 5.29, 7.54]}}, {"charge": "−1", "unpaired_electrons": 0, "lowest_of_the_charges_tried_at_fermi_levels": "above 1.40 eV", "formation_energy_in_hse06_ev": 2.04, "formation_energy_in_r2scan_ev": 1.36, "correction_included_in_hse06_ev": 0.18, "bonds_of_the_added_H": "Si at 1.46 Å", "unpaired_electrons_tried_in_either_method": [0], "starts": {"HSE06": 1, "r²SCAN": 13}, "largest_force_ev_per_angstrom": 0.007, "relaxed_positions_of_atoms_that_moved_over_0.15_angstrom": {"O48": [6.46, 8.84, 10.44], "O51": [3.8, 7.26, 8.24], "O55": [7.18, 1.24, 1.46], "O62": [6.36, 7.38, 8.19], "O63": [6.95, 9.43, 1.76], "Si72": [7.29, 8.28, 9.18], "Si92": [5.12, 6.37, 8.52], "Si93": [7.63, 1.92, 2.84], "Si99": [7.03, -0.18, 0.49], "H111": [5.17, 5.29, 7.54]}}]}